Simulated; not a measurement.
{"formula": "SrCaAg10", "space_group": "Pmmm", "property": "Bader charges", "method": {"name": "r²SCAN, with Bader's analysis of the density", "program": "our DFT code", "known_error": "In our tests on over 100 crystals, our DFT code's and VASP's mean charges of an element differed by 0.01 e in the median, and by about 0.3 e at most, in perchlorates, where our DFT code's match a calculation with all the electrons."}, "notes": ["Sites are numbered by element in the order of the structure's list, and are given only where an element's atoms differ by 0.05 e or more.", "A Bader charge is not an oxidation state: in a salt it's usually smaller, and in an alloy it also counts how the atoms share the space.", "Our own script averages the atoms' charges, and gives any maximum of the density on a bond between two like atoms of a non-metal or metalloid to those atoms.", "Electrons between the atoms, as in an electride, count as an atom's unless the density has a maximum there."], "values": {"mean_charges_e": {"Sr": 1.43, "Ca": 1.47, "Ag": -0.29}, "charges_of_unlike_sites_e": {"Ag1": -0.25, "Ag2": -0.27, "Ag3": -0.33, "Ag4": -0.33, "Ag5": -0.26}, "mean_basin_volumes_Å3": {"Sr": 20.2, "Ca": 15.7, "Ag": 21.8}}, "structure": {"cell": {"a": 4.627, "b": 5.637, "c": 9.746}, "sites": [["Sr", "1a", 0, 0, 0], ["Ca", "1g", 0, 0.5, 0.5], ["Ag", "1d", 0.5, 0, 0.5], ["Ag", "1f", 0.5, 0.5, 0], ["Ag", "2q", 0, 0, 0.3386], ["Ag", "2r", 0, 0.5, 0.1732], ["Ag", "4v", 0.5, 0.2509, 0.2522]], "relaxed_in": "r²SCAN", "starting_structure": "a calculated one from the Alexandria database"}, "ground_state": {"method": "r²SCAN", "program": "our DFT code", "energy_above_hull_meV_per_atom": 3, "magnetic_order": "none"}, "run_times": {"this_property": ["Our DFT code, r²SCAN single point with Bader charges (12 atoms, 360 k-points): 20 s on 16 vCPUs (AMD EPYC)."]}}